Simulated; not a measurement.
{"material": "amorphous As₄₀Te₄₂Se₁₈", "nominal_atomic_percent": {"As": 40.0, "Se": 18.0, "Te": 42.0}, "how_its_cells_were_made": "A learned potential (a NEP) cooled 6 melts of about 100 atoms (starting temperature 1200 K) at 0.7 K/ps, under 0.3 GPa, and another, PET-MAD, annealed them. VASP, in r²SCAN+rVV10 without spin, then relaxed each glass's atoms and volume at 0 K. The melts were cooled under a load, which was chosen to bring six trial glasses near their measured densities. So fast a quench leaves more disorder than a real glass has, and the composition may really crystallise or unmix.", "cell": "Number 5 of 6. One cell's values scatter about the glass's.", "atoms_in_the_cell": {"As": 40, "Se": 18, "Te": 42}, "structure": {"method": "A learned potential's quench, last relaxed in r²SCAN+rVV10 by our DFT code.", "cubic_cell_side_angstrom": 14.664, "positions_angstrom": {"As": [[13.95, 9.03, 0.71], [5.4, 0.12, 12.15], [0.28, 6.03, 6.16], [9.27, 12.03, 8.3], [9.47, 13.79, 10.08], [9.12, 6.12, 14.49], [0.46, 11.91, 13.21], [5.0, 0.36, 0.98], [12.53, 11.06, 0.61], [12.63, 4.84, 8.44], [9.85, 7.41, 4.37], [11.14, 3.98, 12.39], [3.43, 11.02, 11.54], [9.42, 8.1, 8.21], [1.81, 4.66, 3.63], [9.79, 4.82, 10.38], [6.7, 0.89, 2.64], [11.12, 9.92, 13.56], [2.92, 14.64, 12.3], [7.89, 0.57, 7.39], [3.99, 6.3, 1.22], [11.25, 3.53, 1.05], [9.93, 1.16, 8.71], [12.44, 5.94, 6.22], [8.82, 8.43, 2.34], [2.55, 7.0, 3.16], [0.75, 9.78, 4.0], [6.43, 10.07, 9.69], [0.46, 4.71, 8.28], [8.4, 2.28, 1.35], [4.91, 2.4, 10.15], [0.11, 12.14, 4.43], [12.44, 6.91, 9.89], [5.59, 1.94, 13.81], [1.71, 13.12, 2.74], [11.87, 13.53, 10.64], [4.04, 12.01, 5.89], [5.17, 2.84, 6.52], [3.18, 8.36, 13.22], [2.97, 13.16, 10.33]], "Se": [[7.6, 2.53, 6.07], [4.46, 14.22, 4.85], [5.8, 10.83, 11.92], [8.56, 7.73, 12.79], [2.86, 11.91, 13.73], [9.37, 10.39, 10.56], [10.58, 1.21, 1.53], [7.97, 1.75, 13.72], [11.82, 8.43, 8.12], [4.0, 10.59, 3.96], [1.27, 10.02, 1.62], [6.81, 12.12, 8.48], [2.02, 6.61, 14.47], [13.99, 1.58, 2.96], [14.6, 9.57, 13.04], [10.66, 7.66, 0.89], [4.18, 7.03, 11.42], [7.54, 6.43, 1.67]], "Te": [[6.43, 9.83, 4.85], [2.01, 4.08, 12.71], [12.53, 11.77, 7.45], [2.3, 2.08, 10.65], [14.35, 0.63, 8.29], [0.34, 7.55, 9.98], [7.7, 6.09, 5.14], [12.81, 2.74, 10.68], [12.67, 5.79, 13.4], [0.73, 8.35, 7.39], [13.79, 1.24, 12.82], [9.07, 11.59, 13.64], [11.53, 14.32, 13.1], [4.49, 0.81, 8.03], [0.53, 12.32, 10.55], [0.56, 2.61, 6.64], [5.98, 13.02, 14.28], [9.35, 9.51, 5.94], [8.44, 2.57, 10.36], [4.96, 4.54, 8.57], [12.29, 3.57, 5.1], [4.7, 4.8, 12.58], [3.73, 5.73, 5.08], [7.57, 6.06, 11.17], [3.14, 3.35, 1.69], [10.28, 4.4, 3.35], [5.57, 3.28, 3.0], [4.09, 9.48, 8.63], [9.15, 5.5, 7.45], [2.21, 0.56, 4.21], [5.01, 8.66, 0.37], [14.39, 14.22, 1.39], [13.84, 3.61, 1.31], [11.28, 10.63, 2.94], [1.53, 12.1, 6.63], [11.83, 10.86, 10.97], [13.1, 8.54, 3.77], [9.3, 12.69, 1.57], [12.14, 14.33, 6.68], [6.79, 11.95, 2.48], [9.16, 13.53, 5.88], [5.78, 7.92, 6.91]]}}, "density": {"method": "The volume that VASP's r²SCAN+rVV10 gave after the learned potential's quench.", "known_error": "It was about 4% under the measured density in 32 chalcogenide glasses and films.", "g_per_cm3": 5.15}, "thermal_conductivity": {"method": "Calculated by the harmonic theory of Allen and Feldman, in r²SCAN+rVV10 without spin, by our plane-wave PAW DFT code. That relaxed the cell's atoms again at its volume, to 0.003 eV/Å, and found its force constants by perturbation theory, at 300 eV and Γ. They were interpolated to 4×4×4 wavevectors. The long-ranged forces of the Born charges are left out in this cell, where the filled and empty levels at that k-point, which may be a defect's, lie within 0.5 eV, and the levels there are smeared by 0.05 eV. A mode's diffusivity sums its couplings to the others by the heat flux, and we gave that sum's delta function a Gaussian's standard deviation of 0.32 meV, which is four spacings of the lower half of the modes. The modes have Bose–Einstein statistics, and the structure is frozen at every temperature. Anharmonicity, the long free paths of sound waves, any electrons' heat and a film's interfaces are left out.", "known_error": "It usually reads low, and it failed its check on changes. For about 35 chalcogenide glasses and films at room temperature, it gave a median of about 0.75 of the measured value, and 0.6 to 1.15 for eight in ten. Most bulk selenides read about 0.7, as did Ge₂Sb₂Te₅, the best-measured film, while one laboratory's films and two Te-rich glasses mostly read high. It followed the changes among bulk Ge–Ga–Se glasses, but among like tellurides it did worse than assuming none. Other temperatures are unchecked, and many such glasses soften or crystallise below 600 K.", "at_300_k_w_per_m_k": 0.125, "along_x_y_and_z_at_300_k_w_per_m_k": [0.115, 0.127, 0.133], "by_temperature_w_per_m_k": {"100 K": 0.118, "150 K": 0.122, "200 K": 0.124, "250 K": 0.125, "300 K": 0.125, "400 K": 0.125, "500 K": 0.126, "600 K": 0.126}}, "run_times": ["r²SCAN+rVV10 relaxation, perturbation theory and Allen–Feldman sums in our DFT code (100 atoms): 1,141 s on 16 vCPUs (AMD EPYC)."]}